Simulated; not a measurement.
{"formula": "BaMo3O10", "space_group": "P2_1/c", "property": "point defect", "of": {"defect": "Yb on Ba's site"}, "method": {"name": "r²SCAN supercell at one k-point, searched from several starting structures in PBEsol, corrected for its size, and set against HSE06's band edges", "program": "VASP 6.6.1, with our DFT code for the band edges and the permittivity, and pydefect 0.10.1 for the correction", "known_error": "Levels of a 4f shell weren't checked against measurement, but in r²SCAN Eu's lay 1.1 and 2.9 eV nearer the valence band, in two crystals, than an empirical model of spectra puts them; formation energies were 0.5 eV off for Schottky and Frenkel pairs, nearly all in halides, and a like calculation of neutral oxygen vacancies was 0.8 eV off."}, "notes": ["Charges from +4 to −2 were calculated, in a supercell of 112 atoms whose images lie 10.4 Å apart. There, at one mean-value k-point, away from Γ, VASP relaxed 25 defect structures with PBEsol, and then, with r²SCAN, the best at each charge that the defect held. A relaxation stops, often at its first step in the second functional, once it is predicted to gain under 4 meV more in the first or 8 meV in the second, and that gain is counted. One that runs out of steps may have up to 50 meV left. The size correction (after Kumagai and Oba) uses a static permittivity of 10 to 39 by axis.", "An electron that might trap itself beside it wasn't sought. Only the nearest neighbours are listed, so longer bonds may be left out.", "The remaining notes are on the crystal's structure and ground state.", "The gap in r²SCAN is typically 20 to 30% too narrow, by our tests."], "caution": "Some of these results are doubtful; see the notes after them.", "structure": {"cell": {"a": 7.064, "b": 7.571, "c": 15.137, "beta": 106.35}, "sites": [["Ba", "4e", 0.1779, 0.1278, 0.3165], ["Mo", "4e", 0.2818, 0.137, 0.6002], ["Mo", "4e", 0.3296, 0.6473, 0.6348], ["Mo", "4e", 0.3479, 0.6276, 0.4148], ["O", "4e", 0.1069, 0.1468, 0.6607], ["O", "4e", 0.111, 0.6113, 0.6617], ["O", "4e", 0.1466, 0.1297, 0.4877], ["O", "4e", 0.189, 0.6152, 0.3066], ["O", "4e", 0.1961, 0.6359, 0.4909], ["O", "4e", 0.3439, 0.6128, 0.1195], ["O", "4e", 0.3663, 0.1205, 0.1149], ["O", "4e", 0.4332, 0.6394, 0.9157], ["O", "4e", 0.4318, 0.1128, 0.929], ["O", "4e", 0.4954, 0.135, 0.7577]], "relaxed_in": "r²SCAN", "starting_structure": "a calculated one from the Alexandria database"}, "values": {"stable_charges": null, "transition_levels": null, "formation_energy_with_fermi_level_at_valence_band_top_eV": null, "formation_energy_with_fermi_level_in_mid_gap_eV": null}, "ground_state": {"method": "r²SCAN", "program": "our DFT code", "energy_above_hull_meV_per_atom": 6, "magnetic_order": "none"}, "notes_on_the_results": {"notes": ["The band edges are HSE06's, by our DFT code, 3.8 eV apart. Aligned by the mean electrostatic potential, HSE06's valence-band top lies 0.71 eV below r²SCAN's, and its conduction-band bottom 0.31 eV above r²SCAN's, whose gap is 2.75 eV with the supercell's settings. Unless it is said below, a deep level stays put while those edges move, so its depth changes by that edge's shift.", "The defect's levels aren't settled, since at a charge of +3, +2, −1 and −2 a run didn't finish or didn't settle.", "The study goes on without counting those runs of the defect, so none of the numbers below is settled. That leaves no calculated state at a charge of +3, +2, −1 and −2, though one there may be stable. It may lie far lower, so any formation energy below may be far too high, and any charge beyond those that were calculated is a guess. As the Fermi level rises through the gap, the defect's charge goes from +1 to 0. (+1/0) lies 2.66 eV above the valence-band top and 1.10 eV below the conduction-band bottom.", "At a charge of 0, it has 6 O at 2.28 to 2.44 Å, where Ba had 10 O at 2.66 to 3.24 Å (of which 4 O are now 3.17 to 3.92 Å away), and lies 0.6 Å off the site. At a charge of +1, with one unpaired electron and 89% of the atoms' spin on one Yb, it has 6 O at 2.20 to 2.38 Å, where Ba had 10 O at 2.66 to 3.24 Å (of which 4 O are now 3.23 to 4.01 Å away), and lies 0.6 Å off the site.", "Formation energy, not settled: 0.50 eV with the Fermi level in mid-gap (−1.38 eV at the valence-band top and 1.28 eV at the conduction-band bottom), under the conditions of growth that favour the defect most, with chemical potentials, counted from the elements at 0 K, of −7.74 eV for Yb and −7.07 eV for Ba, in equilibrium with solid MoO₃ from the Materials Project, solid BaMoO₄ from the Materials Project, solid Mo₉O₂₆ from the Materials Project and solid BaYb₂Mo₄O₁₆ from the Materials Project. Where the energy is below zero, the defect would form until it had moved the Fermi level. These energies put the crystal 6 meV per atom above its competing phases of other formulas, which is within the functional's error, so it is taken as level with them, which narrows the chemical potentials' range or fixes them.", "At a charge of 0 the defect can capture a hole from the valence-band top, which frees 2.66 eV. Its luminescence isn't settled, since the run at a charge of +1 with the atoms held didn't finish.", "At a charge of +4, +2, 0 and −2 at least one starting structure didn't settle, or rearranged the whole cell, and is left out. Where Yb has a partly filled d or f shell, its levels are less sure, since r²SCAN misplaces such a shell. Spin–orbit coupling is left out, though it is strong in the f shell of Yb."]}, "run_times": {"this_property": ["Our DFT code, r²SCAN single point (56 atoms, 18 k-points): 12 s on 16 vCPUs (AMD EPYC).", "Our DFT code, HSE06 single point with band energies (56 atoms, 18 k-points, bands at 2 k-points): 11 min on 32 vCPUs (AMD EPYC).", "Our DFT code, r²SCAN single point with band energies (56 atoms, 24 k-points, bands at 4 k-points): 20 s on 16 vCPUs (AMD EPYC).", "Our DFT code, r²SCAN DFPT Γ-point phonons, permittivity and Born charges with their ground state (56 atoms, 24 k-points, further k-points of its own for the field's response): 6.3 min on 16 vCPUs (AMD EPYC).", "pydefect, finite-size charge corrections, 15 runs: 2 to 3 s each on 4 vCPUs, summing to 39 s.", "Its runs, timed or not, include those on the perfect crystal, and any on an element, but not those behind its hull of competing phases."]}}